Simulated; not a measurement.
{"formula": "Ca2TaN3", "space_group": "Cmc2_1", "property": "refractive index and optical absorption", "method": {"name": "r²SCAN by independent particles, moved to HSE06's gap, without excitons, local fields, phonons or spin–orbit coupling", "program": "dft", "known_error": "In our tests on 54 crystals with direct gaps over 1.2 eV, it missed the refractive index measured below the gap by 3% on average, while Abbe numbers were about a quarter too high, and absorption near the edge was often only half the measured."}, "notes": ["The onsets share the error of HSE06's gap. In our tests on 150 semiconductors to which it gave 1 to 4 eV, HSE06 missed the measured gap by 0.3 eV on average, and was up to about 1 eV too narrow in ionic ones.", "Coordinates of k are in the reciprocal axes of the conventional cell.", "The remaining notes are on the crystal's structure and ground state.", "The gap in r²SCAN is typically 20 to 30% too narrow, by our tests."], "caution": "The crystal's structure or ground state is in some doubt; see the notes after the results.", "values": {"refractive_index_at_long_wavelengths": 2.46, "electronic_permittivity": 6.03, "refractive_index_at_589_nm": 2.64, "refractive_index_at_589_nm_by_polarisation": {"along a": 2.56, "along b": 2.56, "along c": 2.8}, "birefringence_at_long_wavelengths": 0.118, "birefringence_at_589_nm": 0.237, "abbe_number": null, "onset_of_direct_absorption_at_1_per_μm_eV": 2.29, "onset_above_band_gap_eV": 0.08, "onset_of_direct_absorption_at_10_per_μm_eV": 3.13, "direct_absorption_at_589_nm_per_μm": 0, "efficiency_of_an_ideal_solar_cell_0.5_μm_thick_by_direct_absorption_percent": 15.4}, "structure": {"cell": {"a": 9.737, "b": 6.186, "c": 5.676}, "sites": [["Ca", "8b", 0.1657, 0.1465, 0], ["Ta", "4a", 0, 0.3999, 0.4429], ["N", "4a", 0, 0.1096, 0.3423], ["N", "8b", 0.1422, 0.4676, 0.725]], "relaxed_in": "r²SCAN", "starting_structure": "a calculated one from the Open Quantum Materials Database"}, "ground_state": {"method": "r²SCAN", "program": "dft", "energy_above_hull_meV_per_atom": 49, "magnetic_order": "none"}, "notes_on_the_results": {"notes": ["Every transition is moved up by 0.65 eV, which makes the least direct gap 2.26 eV, as in HSE06. The band gap in HSE06 is 2.21 eV, and without phonons nothing is absorbed between the two.", "The transition across r²SCAN's least direct gap, at the zone-boundary point k = (1, 0, 0), is weak: its Kane energy 2|p|²/m is 0.88 eV, as a mean over polarisations (0.00 along a, 0.00 along b and 2.6 along c). The first transition at that point whose mean Kane energy is 1 eV or more lies 0.39 eV higher.", "Some polarisation reaches 1 per μm at 2.26 eV, and at 3.11 eV all of them do, a spread of 0.85 eV. By axis, it is first reached at 2.53 eV along a, 3.11 eV along b and 2.26 eV along c.", "Up to 9 eV, the mean ε₂, smoothed by 0.1 eV, has a peak of 8.5 at 7.3 eV.", "The mean index rises by 0.1670 from 656 to 486 nm, for an Abbe number of 9.8, which doesn't count, since the crystal absorbs at or near those wavelengths.", "Sunlight (AM1.5G) offers 10.4 mA/cm² above the band gap of 2.21 eV, of which a film 500 nm thick on a mirror, with no reflection at its front, absorbs 8.8. With only the radiative loss of a perfect absorber with that gap, a film's efficiency would be 15.4%.", "The remaining notes are on the crystal's structure and ground state.", "The crystal lies 49 meV per atom above another structure of this formula, one built by analogy with a form of Mg₂TaN₃, in space group Cmc2_1 too but with its atoms arranged differently."]}, "run_times": {"this_property": ["HSE06 single point with band energies (12 atoms, 64 k-points, bands at 1 k-point): 18 s on 16 vCPUs (AMD EPYC).", "r²SCAN single point with independent-particle optics (12 atoms, 90 k-points, 115 bands, k·p interpolation between the k-points): 44 s on 4 vCPUs (AMD EPYC).", "r²SCAN single point with independent-particle optics (12 atoms, 90 k-points, 1 k-point for the optics, 48 empty bands): 13 s on 4 vCPUs (AMD EPYC).", "Together these used 8.6 vCPU-minutes."]}}